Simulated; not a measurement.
{"formula": "La4RhPtTe2", "space_group": "P2/m", "property": "relaxed structure and formation energy", "method": {"name": "r²SCAN+rVV10", "program": "our DFT code"}, "notes": ["A learned potential took the relaxation's first steps, and DFT finished it. No distortion of lower symmetry was looked for, except any that an order of spins or orbitals brings, so the crystal may be unstable against one.", "The values with spin–orbit coupling rest on a further run, with no atom moved. All the others leave it out. In our tests on six compounds, our DFT code and VASP differed by 0.01 eV per atom on average in the coupling's effect on the formation energy.", "The hull is built from a list of measured and predicted phases of these elements, in the same method. Most of those were relaxed by a learned potential and then loosely by DFT, which in a few left the potential's cell as it was.", "In our tests the cohesive energies of 22 transition metals missed by 0.4 eV per atom on average, and a compound carries its elements' errors in proportion.", "The states at the Fermi level are averaged over about 0.1 eV.", "A label such as La1 counts that element's sites, in the structure's order.", "Our list of phases has no other structure of this formula, so none was compared."], "caution": "Some of these results are doubtful; see the notes after them.", "structure": {"cell": {"a": 7.417, "b": 4.27, "c": 8.036, "beta": 107.65}, "sites": [["La", "2m", 0.257, 0, 0.7868], ["La", "2n", 0.233, 0.5, 0.2115], ["Rh", "1a", 0, 0, 0], ["Pt", "1e", 0.5, 0.5, 0], ["Te", "1f", 0, 0.5, 0.5], ["Te", "1g", 0.5, 0, 0.5]], "relaxed_in": "r²SCAN+rVV10", "before_relaxation": {"source": "a calculated one from the Alexandria database", "space_group": "P2/m", "cell": {"a": 7.451, "b": 4.302, "c": 8.084, "beta": 107.94}, "sites": [["La", "2m", 0.2579, 0, 0.7864], ["La", "2n", 0.2325, 0.5, 0.2127], ["Rh", "1a", 0, 0, 0], ["Pt", "1e", 0.5, 0.5, 0], ["Te", "1f", 0, 0.5, 0.5], ["Te", "1g", 0.5, 0, 0.5]]}}, "values": {"formation_energy_eV_per_atom": -1.379, "energy_above_hull_meV_per_atom": 46, "cohesive_energy_eV_per_atom": 5.61, "band_gap_eV": 0.0, "states_at_fermi_level_per_eV_per_atom": 0.75, "unenhanced_sommerfeld_coefficient_mJ_per_K2_per_mol_of_atoms": 1.78, "density_g_per_cm3": 7.59, "volume_Å3_per_atom": 30.31, "magnetic_order": "none", "formation_energy_with_spin_orbit_eV_per_atom": -1.368, "band_gap_with_spin_orbit_eV": 0.0, "states_at_fermi_level_with_spin_orbit_per_eV_per_atom": 0.59, "dimensions_of_bonding": 3, "is_polar": false, "nearest_neighbours_Å": {"La–Rh": 2.92, "La–Pt": 2.98, "La–Te": 3.28}, "neighbours": {"La1": "1 Rh at 2.92 Å, 2 Pt at 2.98 Å and 3 Te (2 at 3.29 and 1 at 3.33 Å)", "La2": "2 Rh at 2.94 Å, 1 Pt at 2.98 Å and 3 Te (1 at 3.28 and 2 at 3.33 Å)", "Rh": "6 La (2 at 2.92 and 4 at 2.94 Å) [octahedron, angles 87 to 93°]", "Pt": "6 La at 2.98 Å [octahedron, angles 86 to 94°]", "Te1": "6 La (2 at 3.28 and 4 at 3.29 Å) [TeLa₆ octahedron, angles 80 to 100°]", "Te2": "6 La at 3.33 Å [TeLa₆ octahedron, angles 80 to 100°]"}, "lowest_mixture_of_other_formulas": [{"formula": "La6PtTe5", "space_group": "C2/m", "share_of_atoms": 0.6, "formation_energy_eV_per_atom": -1.743, "structure_is_from": "Alexandria"}, {"formula": "La2RhPt", "space_group": "Amm2", "share_of_atoms": 0.3, "formation_energy_eV_per_atom": -1.006, "structure_is_from": "Alexandria"}, {"formula": "LaRh", "space_group": "P6_3/mmc", "share_of_atoms": 0.1, "formation_energy_eV_per_atom": -0.777, "structure_is_from": "Alexandria"}], "energy_above_that_mixture_meV_per_atom": 46}, "notes_on_the_results": {"notes": ["Through its 3 Te, each La shares edges with 3 La, and corners with 9 La (La–Te–La 80 to 180°). That count leaves out Rh and Pt.", "The formation energy is relative to double hcp La, fcc Rh, fcc Pt and trigonal Te.", "No lower state came from starting with parallel or opposed spins. The first, coarse run had moments, which died in the relaxation.", "Spin–orbit coupling's change in the states at the Fermi level is so large that it may come from a sharp peak in the density of states, and is then unreliable."], "on_the_method": {"known_error": "On compounds with a large volume per atom in our tests, it missed measured formation enthalpies by 0.06 eV per atom and volumes by 1.7% on average. Its competing phases and elements may have used any of our builds. Put on one zero, their energies agreed within 0.13 meV per atom in nine of ten, but about one magnetic run in fifty ended in another state."}}, "run_times": {"relaxation_and_ground_state": ["The learned potential PET-MAD, first guess at the structure, which DFT may not use (8 atoms): 16 s on 4 vCPUs (AMD EPYC).", "Our DFT code, r²SCAN+rVV10 single point, 3 runs (8 atoms): from 13 s (36 k-points, spin-polarised) to 20 s (128 k-points, light settings) on 4 vCPUs (AMD EPYC), summing to 52 s.", "Our DFT code, r²SCAN+rVV10 single point, 9 runs: from 9 s (8 atoms, 140 k-points, spin-polarised, light settings) to 1.8 min (16 atoms, 4×4×4 k-mesh, spin-polarised, light settings) on 16 vCPUs (AMD EPYC), summing to 3.6 min.", "Our DFT code, r²SCAN+rVV10 relaxation, 2 runs (8 atoms, 168 k-points, spin-polarised, 6 steps): 48 s each on 16 vCPUs (AMD EPYC).", "Our DFT code, r²SCAN+rVV10 single point with band energies (8 atoms, 200 k-points, bands at 272 k-points): 15 s on 16 vCPUs (AMD EPYC).", "Our DFT code, r²SCAN+rVV10 single point with density of states (8 atoms, 80 k-points, 640-point k-mesh for the density of states): 12 s on 16 vCPUs (AMD EPYC).", "Our DFT code, r²SCAN+rVV10+SOC single point with density of states (8 atoms, 80 k-points, 640-point k-mesh for the density of states): 56 s on 16 vCPUs (AMD EPYC).", "Together these used 1.8 vCPU-hours."]}}